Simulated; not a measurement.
{"formula": "Cs3TlTh2Te6", "space_group": "C2/m", "property": "orbital make-up of the electronic states", "method": {"name": "r²SCAN+rVV10, with Löwdin's projections of the states", "program": "our DFT code", "known_error": "In our tests on 61 crystals, our DFT code and VASP agreed within 0.05 eV on a centre and 1 point on a share nine times in ten, but another choice of orbitals often changes a share by 10 to 60% of itself, and typically moves a centre by 0.1 eV, or by 0.3 for an early metal's d and 0.7 for a metal's p."}, "notes": ["Our DFT code projects the states on free atoms' orbitals, made orthogonal by Löwdin's method, and our own script averages over energy, so counts and shares are approximate.", "A shell's centre is the mean energy of the middle 80% of its filled states, over all its element's atoms, and its marks are the means around their 10% and 90% points. Its count includes its share of the bonds, so a formally empty shell has one too.", "The shares of the highest filled and the lowest empty state are means over any states that are degenerate with them. Those within 0.3 eV can differ, since a flatter band nearby can outweigh that state.", "In reality the 5f states of Th are much changed by spin–orbit coupling and by correlation, which are left out, so their figures are only a rough guide.", "The rest of the states lies in shells that aren't named, such as most elements' outer s, or in no orbital, as between the atoms. Most metals' empty p shells aren't projected on, so their neighbours' counts and shares take in part of that weight.", "The empty d shell of Cs isn't projected on, so the other atoms' shares take in part of that weight.", "The d shell of Th is wide enough to take in part of the neighbours' states, so its weight in the filled states can be too high.", "The f shell of Th is empty in the free atom, so its count is mixed in from other states, and its weight in the filled states depends much on the projection.", "r²SCAN puts the empty f levels of Th too low, so their share of the lowest empty states can be too high.", "The remaining notes are on the crystal's structure and ground state.", "Without spin–orbit coupling, a narrow gap in r²SCAN+rVV10 of a compound of Sb, Te, Hg or Tl can be too wide as well as too narrow.", "With spin–orbit coupling a gap in r²SCAN+rVV10 is usually too narrow, so it needn't be nearer the real one than the gap without."], "structure": {"cell": {"a": 22.143, "b": 4.676, "c": 10.467, "beta": 108.08}, "sites": [["Cs", "2a", 0, 0, 0], ["Cs", "4i", 0.3467, 0, 0.6674], ["Tl", "2c", 0, 0, 0.5], ["Th", "4i", 0.3342, 0, 0.1695], ["Te", "4i", 0.17, 0, 0.6328], ["Te", "4i", 0.1797, 0, 0.0502], ["Te", "4i", 0.4751, 0, 0.2517]], "relaxed_in": "r²SCAN+rVV10", "starting_structure": "a calculated one from the Alexandria database"}, "values": {"filled_shells": {"Cs 5p": {"electrons_per_atom": 6.0, "centre_eV": -8.87, "lower_mark_eV": -9.3, "upper_mark_eV": -8.4}, "Tl 6s": {"electrons_per_atom": 1.9, "centre_eV": -4.32, "lower_mark_eV": -5.2, "upper_mark_eV": -0.4}, "Tl 6p": {"electrons_per_atom": 1.1, "centre_eV": null, "lower_mark_eV": null, "upper_mark_eV": -1.1}, "Th 6d": {"electrons_per_atom": 2.4, "centre_eV": null, "lower_mark_eV": null, "upper_mark_eV": -1.0}, "Th 5f": {"electrons_per_atom": 0.6, "centre_eV": -1.32, "lower_mark_eV": -3.6, "upper_mark_eV": -0.6}, "Te 5s": {"electrons_per_atom": 1.7, "centre_eV": -10.33, "lower_mark_eV": -10.9, "upper_mark_eV": -8.9}, "Te 5p": {"electrons_per_atom": 4.7, "centre_eV": -1.79, "lower_mark_eV": -3.1, "upper_mark_eV": -0.8}}, "shares_within_0.3_eV_of_the_valence_band_top_percent": {"Te 5p": 66, "Tl 6s": 15, "Th 6d": 10, "Th 5f": 4, "Te 5s": 1, "the rest": 4}, "shares_within_0.3_eV_of_the_conduction_band_bottom_percent": {"Th 6d": 67, "Th 5f": 8, "Te 5p": 7, "Te 5s": 1, "the rest": 17}, "shares_of_the_highest_filled_state_percent": {"Te 5p": 65, "Tl 6s": 18, "Th 6d": 9, "Th 5f": 6, "the rest": 2}, "shares_of_the_lowest_empty_state_percent": {"Th 6d": 69, "Te 5p": 6, "Th 5f": 3, "the rest": 22}}, "ground_state": {"method": "r²SCAN+rVV10", "program": "our DFT code", "energy_above_hull_meV_per_atom": 9, "magnetic_order": "none"}, "notes_on_the_results": {"notes": ["Part of Tl 6p lies far down, among the s bands, which pull its lower mark down to −10.1 eV, and can pull its centre too, which comes out at −2.98 eV, so neither is given as a value.", "Part of Th 6d lies far down, among the s bands, which pull its lower mark down to −9.2 eV, and can pull its centre too, which comes out at −2.83 eV, so neither is given as a value.", "Energies are from the valence-band top, and states are counted down to −12 eV, or −17 for Cs 5p, Tl 6s, Tl 6p, Th 6d, Te 5s and Te 5p. A shell may have gaps between its marks, so its centre is a mean and needn't be a level. Weight in a distant band can pull a mark far out, and the centre too.", "The highest energy at which Cs 5p holds most of the states is −8.23 eV, and the next band begins 3.10 eV above that.", "These states are calculated without spin–orbit coupling, which would split Cs 5p, Te 5p, Th 5f, Th 6d and Tl 6p."]}, "run_times": {"this_property": ["Our DFT code, r²SCAN+rVV10 single point with density of states (12 atoms, 108 k-points, 864-point k-mesh for the density of states): 1.7 min on 16 vCPUs (Intel Xeon)."]}}